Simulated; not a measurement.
{"formula": "Rb3Mg2US6", "space_group": "C2/m", "property": "band gap", "method": {"name": "HSE06, without phonons or spin–orbit coupling", "program": "dft", "known_error": "We have no test on such magnets, and in our tests on four magnetic dioxides of actinides HSE06 missed the measured gap by 0.3 eV on average."}, "notes": ["The least direct gap is taken within one spin.", "HSE06's band edges were sought on its k-mesh, at points where the ground state's bands lie at or near their edges, and where its own levels pointed to a narrower gap. So a place that symmetry doesn't fix is usually taken from those bands, and is only rough.", "Spin–orbit coupling, which is left out, splits a partly filled f shell, and may change this gap markedly.", "Coordinates of k are in the reciprocal axes of the conventional cell.", "The remaining notes are on the crystal's structure and ground state.", "A partly filled 5f shell has several states in r²SCAN, and a calculation can end in one that is up to 0.1 eV per atom above the lowest, with another gap and another ranking of the magnetic orders.", "The ground state's moments on uranium are the spins alone, without the orbital moments that spin–orbit coupling brings. The real moments on uranium, and their order, may be quite different, or they may vanish.", "r²SCAN puts the filled 5f levels of uranium too high and the empty ones too low, so the real gap may be much wider than r²SCAN's.", "r²SCAN+rVV10 can choose the wrong magnetic order, or give one to a crystal that really has none."], "caution": "The crystal's structure or ground state is in some doubt; see the notes after the results.", "values": {"band_gap_eV": 2.8, "gap_type": "indirect", "valence_top_at": "near k = (0.33, 1, 0)", "conduction_bottom_at": "zone-boundary point k = (0, 0, 0.5)", "least_direct_gap_eV": 2.94, "least_direct_gap_at": "near k = (0.33, 1, 0)", "band_gap_with_spin_orbit_eV": null}, "structure": {"cell": {"a": 6.735, "b": 11.673, "c": 7.913, "beta": 106.41}, "sites": [["Rb", "2a", 0, 0, 0], ["Rb", "4g", 0, 0.3297, 0], ["Mg", "4h", 0, 0.1664, 0.5], ["U", "2d", 0, 0.5, 0.5], ["S", "4i", 0.2327, 0, 0.6882], ["S", "8j", 0.2276, 0.3349, 0.6864]], "relaxed_in": "r²SCAN+rVV10", "starting_structure": "a calculated one from the Alexandria database"}, "ground_state": {"method": "r²SCAN+rVV10", "program": "dft", "energy_above_hull_meV_per_atom": 7, "band_gap_eV": 1.52, "band_gap_with_spin_orbit_eV": 1.3, "magnetic_order": "ferromagnetic", "kind_of_order_is_decided_in_this_method": false}, "notes_on_the_results": {"notes": ["Both edges belong to the majority spin.", "HSE06 with spin–orbit coupling isn't set up here for magnets. The change that the coupling makes in r²SCAN+rVV10 would leave a gap of 2.58 eV, but what it does to this partly filled shell there needn't hold in HSE06.", "The remaining notes are on the crystal's structure and ground state.", "The magnetic order is undecided, since the lowest states are too close to rank with confidence."]}, "run_times": {"this_property": ["HSE06 single point with band energies, 2 runs (12 atoms, 3×3×3 k-mesh, bands at 7 k-points, spin-polarised): 3.3 to 6.4 min each on 16 vCPUs (Intel Xeon).", "PBEsol+U single point, 2 runs (12 atoms, 12 k-points, spin-polarised): 8 to 10 s each on 4 vCPUs.", "PBEsol+U search for the lowest filling of the orbitals (12 atoms, 12 k-points, spin-polarised, light settings): 49 s on 4 vCPUs (Intel Xeon).", "Together these used 2.7 vCPU-hours."]}}